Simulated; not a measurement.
{"formula": "Hf1.25Ti3.75Si4", "space_group": "P4_12_12", "property": "random alloy", "of": {"alloy": "(Hf1-xTix)5Si4", "x": 0.75}, "method": {"name": "r²SCAN on a special quasirandom cell of 36 atoms, at 0 K and without the entropy of mixing", "program": "The DFT code, and icet 4.0 for the arrangement", "known_error": "We have no test on such alloys, and in our tests on eight alloys of two metals, the mixing energy missed the measured or fitted one by 17 meV per atom on average, and by 48 in Cu–Au."}, "notes": ["Neither end member was found to have moments, and the cell was calculated without spin.", "Hf could take 3 kinds of site, and which it prefers wasn't sought.", "The formation energy is relative to hcp Hf, ω-Ti (lower in r²SCAN than its usual form) and diamond Si."], "values": {"mixing_energy_meV_per_atom": 17.8, "interaction_parameter_eV_per_shared_site": 0.171, "formation_energy_eV_per_atom": -0.808, "density_g_per_cm3": 6.02, "volume_Å3_per_atom": 15.79, "volume_above_vegards_law_percent": 0.5}, "structure": {"cell": {"a": 6.785, "c": 12.346}, "sites": [[{"Hf": 0.25, "Ti": 0.75}, "4a", 0.1725, 0.1725, 0], [{"Hf": 0.25, "Ti": 0.75}, "8b", 0.0033, 0.8516, 0.1223], [{"Hf": 0.25, "Ti": 0.75}, "8b", -0.0016, 0.653, 0.7171], ["Si", "8b", 0.0469, 0.3004, 0.813], ["Si", "8b", 0.1442, 0.7952, 0.924]], "relaxed_in": "r²SCAN", "starting_structure": "one between the relaxed Hf5Si4 and Ti5Si4, both begun in the structure of Hf5Si4, which is a calculated one from the Materials Project"}, "ground_state": {"method": "r²SCAN", "program": "dft", "energy_above_hull_meV_per_atom": 69}, "notes_on_the_results": {"notes": ["Among measured and predicted phases the hull is of Hf2Ti3Si4 (P2_1/c) and Ti5Si4 (P4_12_12), and lies 51 meV per atom below the end members in this structure, from which the mixing energy is taken.", "The mixing energy takes the end members on the cell's own k-points, and would be 17.8 meV per atom with them on their usual meshes. In our tests on small cells of metals, the k-points left errors of up to 4 meV per atom in the mixing energy.", "The structure is the supercell's average, in Hf5Si4's symmetry, and the atoms lie up to 0.12 Å from its sites. A learned potential took the relaxation's first steps, and DFT finished it."]}, "run_times": {"this_property": ["The learned potential PET-MAD, first guess at the structure, which DFT may not use, 2 runs (36 atoms): 9 to 14 s each on 4 vCPUs (Intel Xeon).", "r²SCAN single point, 10 runs (36 atoms): from 53 s (75 k-points, light settings) to 16 min (75 k-points, spin-polarised, light settings) on 4 vCPUs, summing to 40 min.", "r²SCAN single point, 5 runs (spin-polarised, light settings): from 30 s (36 atoms, 75 k-points) to 3.5 min (72 atoms, 32 k-points) on 16 vCPUs, summing to 6.2 min.", "r²SCAN single point (36 atoms, 150 k-points): 4 s on one H100 GPU.", "r²SCAN relaxation (36 atoms, 64 k-points, 4 steps): 4 s on one H100 GPU.", "r²SCAN single point with band energies (36 atoms, 64 k-points, bands at 63 k-points): 5 s on one H100 GPU.", "r²SCAN single point with density of states (36 atoms, 32 k-points, 256-point k-mesh for the density of states): 56 s on 16 vCPUs (AMD EPYC).", "r²SCAN+SOC single point with density of states (36 atoms, 32 k-points, 256-point k-mesh for the density of states): 9 s on one H100 GPU.", "r²SCAN single point, 2 runs (36 atoms): 67 s (16 k-points, spin-polarised) and 69 s (64 k-points, light settings) on 4 vCPUs (Intel Xeon).", "r²SCAN single point, 16 runs: from 26 s (36 atoms, 64 k-points, spin-polarised, light settings) to 2.5 min (36 atoms, 160 k-points) on 16 vCPUs (Intel Xeon), summing to 15 min.", "r²SCAN relaxation, 2 runs (36 atoms, 64 k-points): 31 s (5 steps) and 1.8 min (4 steps) on 16 vCPUs (Intel Xeon).", "r²SCAN single point with band energies (36 atoms, 100 k-points, bands at 63 k-points): 90 s on 16 vCPUs (Intel Xeon).", "The learned potential PET-MAD, relaxations of the shaken end members, with the choice of their supercell (36 atoms): 17 s on 4 vCPUs (Intel Xeon).", "icet and the learned potential PET-MAD, search for a special quasirandom structure, and its relaxation to start DFT from (36 atoms): 31 s on 4 vCPUs (Intel Xeon).", "Together these used 9.7 vCPU-hours and 23 s of an H100.", "Of these, the runs added for a random alloy's supercell (methods run: a learned potential, r²SCAN) used 9.5 vCPU-hours and 14 s of an H100.", "A calculation may also rest on runs that weren't added for it.", "Its runs, timed or not, include those on its pure end members."]}}